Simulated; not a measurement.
{"formula": "Ti3Ni3PdAs4", "space_group": "Pm", "property": "Bader charges", "method": {"name": "r²SCAN, with Bader's analysis of the density", "program": "our DFT code", "known_error": "In our tests on over 100 crystals, our DFT code's and VASP's mean charges of an element differed by 0.01 e in the median, and by about 0.3 e at most, in perchlorates, where our DFT code's match a calculation with all the electrons."}, "notes": ["Sites are numbered by element in the order of the structure's list, and are given only where an element's atoms differ by 0.05 e or more.", "A Bader charge is not an oxidation state: in a salt it's usually smaller, and in an alloy it also counts how the atoms share the space.", "Our own script averages the atoms' charges, and gives any maximum of the density on a bond between two like atoms of a non-metal or metalloid to those atoms.", "Electrons between the atoms, as in an electride, count as an atom's unless the density has a maximum there."], "structure": {"cell": {"a": 6.22, "b": 3.706, "c": 7.162, "beta": 90.94}, "sites": [["Ti", "1a", 0, 0, 0], ["Ti", "1a", 0.4915, 0, 0.1372], ["Ti", "1b", 0.5594, 0.5, 0.5046], ["Ni", "1a", 0.4003, 0, 0.7562], ["Ni", "1a", 0.8974, 0, 0.3732], ["Ni", "1b", 0.1797, 0.5, 0.2564], ["Pd", "1b", 0.6673, 0.5, 0.8792], ["As", "1a", 0.2708, 0, 0.4467], ["As", "1a", 0.8098, 0, 0.682], ["As", "1b", 0.2655, 0.5, 0.9279], ["As", "1b", 0.7907, 0.5, 0.2063]], "relaxed_in": "r²SCAN", "starting_structure": "a calculated one from the Open Quantum Materials Database"}, "values": {"mean_charges_e": {"Ti": 1.45, "Ni": -0.13, "Pd": -0.6, "As": -0.84}, "charges_of_unlike_sites_e": {"Ni1": -0.09, "Ni2": -0.09, "Ni3": -0.2, "As1": -0.85, "As2": -0.6, "As3": -0.89, "As4": -1.03}, "mean_basin_volumes_Å3": {"Ti": 10.2, "Ni": 12.7, "Pd": 16.7, "As": 19.9}}, "ground_state": {"method": "r²SCAN", "program": "our DFT code", "energy_above_hull_meV_per_atom": 22, "magnetic_order": "none"}, "run_times": {"this_property": ["Our DFT code, r²SCAN single point with Bader charges (11 atoms, 540 k-points): 53 s on 16 vCPUs (Intel Xeon)."]}}